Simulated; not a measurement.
{"material": "amorphous Ge₄₄Si₁₃S₃₀Te₁₃", "nominal_atomic_percent": {"Ge": 44.0, "S": 30.0, "Si": 13.0, "Te": 13.0}, "how_its_cells_were_made": "A learned potential (a NEP) cooled 6 melts of about 100 atoms (starting temperature 1200 K) at 0.7 K/ps, under 0.3 GPa, and another, PET-MAD, annealed them. VASP, in r²SCAN+rVV10 without spin, then relaxed each glass's atoms and volume at 0 K. The melts were cooled under a load, which was chosen to bring six trial glasses near their measured densities. So fast a quench leaves more disorder than a real glass has, and the composition may really crystallise or unmix.", "cell": "Number 3 of 6. One cell's values scatter about the glass's.", "atoms_in_the_cell": {"Ge": 44, "S": 30, "Si": 13, "Te": 13}, "structure": {"method": "A learned potential's quench, last relaxed in r²SCAN+rVV10 by our DFT code.", "cubic_cell_side_angstrom": 13.818, "positions_angstrom": {"Ge": [[2.94, 5.95, 0.73], [7.43, 11.71, 12.43], [3.25, 0.26, 13.01], [6.78, 2.51, 9.76], [8.74, 10.8, 7.11], [10.37, 8.64, 1.94], [12.24, 5.39, 1.33], [12.49, 4.78, 8.74], [3.84, 3.84, 1.68], [7.53, 10.73, 4.82], [4.3, 3.58, 4.1], [3.94, 5.61, 5.52], [3.38, 1.33, 4.79], [5.74, 0.95, 5.63], [10.82, 6.45, 3.01], [5.75, 5.72, 7.19], [2.86, 4.46, 8.8], [6.55, 12.89, 4.18], [0.91, 1.35, 5.81], [3.28, 6.03, 12.15], [10.22, 2.62, 0.68], [9.19, 8.21, 11.49], [8.38, 8.36, 7.49], [6.81, 10.53, 0.83], [10.91, 8.85, 13.33], [5.29, 4.47, 9.24], [7.41, 6.8, 12.79], [11.53, 6.9, 5.43], [1.83, 5.98, 6.92], [5.69, 0.62, 0.19], [6.72, 3.06, 4.56], [0.57, 6.54, 1.18], [5.07, 8.01, 9.99], [13.4, 8.29, 13.44], [7.45, 7.32, 3.64], [5.55, 5.97, 11.18], [8.97, 6.88, 5.61], [8.05, 2.78, 2.28], [3.5, 7.82, 2.23], [5.25, 9.68, 5.04], [9.73, 7.25, 9.23], [8.17, 9.53, 2.72], [5.01, 7.39, 4.1], [7.72, 4.78, 6.09]], "S": [[0.54, 10.2, 0.25], [13.81, 13.65, 12.03], [13.55, 12.83, 1.66], [13.75, 1.43, 3.71], [4.06, 1.69, 11.28], [4.84, 9.62, 7.22], [2.7, 2.26, 8.04], [5.34, 11.73, 11.52], [10.88, 10.35, 6.27], [13.01, 11.84, 9.14], [5.92, 8.69, 13.38], [12.0, 9.91, 2.84], [11.47, 5.8, 13.01], [12.35, 2.88, 11.69], [12.11, 3.21, 1.76], [4.66, 11.15, 1.33], [3.38, 0.17, 2.77], [3.46, 11.0, 4.59], [13.42, 1.25, 8.88], [10.72, 13.79, 7.06], [10.79, 13.14, 3.86], [0.09, 8.0, 11.27], [2.84, 9.83, 12.18], [10.89, 0.53, 0.05], [10.5, 0.15, 10.46], [13.57, 12.2, 5.31], [9.04, 4.26, 11.24], [2.46, 12.88, 9.49], [2.88, 7.98, 9.27], [11.05, 11.13, 13.48]], "Si": [[12.61, 11.0, 1.13], [10.03, 4.86, 9.35], [11.86, 0.83, 12.0], [6.09, 8.01, 7.87], [3.61, 0.9, 9.38], [0.44, 13.4, 9.93], [11.47, 12.27, 5.71], [4.49, 12.24, 3.21], [4.88, 9.68, 11.69], [10.69, 3.91, 12.53], [2.2, 7.99, 11.29], [12.92, 13.35, 3.6], [11.84, 13.6, 8.83]], "Te": [[11.79, 4.22, 5.97], [1.58, 4.4, 11.06], [8.75, 3.12, 7.88], [1.18, 7.84, 3.39], [7.64, 13.68, 1.96], [0.71, 4.15, 5.28], [6.15, 3.28, 0.39], [5.93, 0.26, 8.27], [2.08, 2.44, 0.46], [8.74, 10.58, 10.5], [12.18, 7.45, 8.37], [8.52, 5.57, 1.95], [7.61, 0.47, 12.19]]}}, "density": {"method": "The volume that VASP's r²SCAN+rVV10 gave after the learned potential's quench.", "known_error": "It was about 4% under the measured density in 32 chalcogenide glasses and films.", "g_per_cm3": 3.89}, "thermal_conductivity": {"method": "Calculated by the harmonic theory of Allen and Feldman, in r²SCAN+rVV10 without spin, by our plane-wave PAW DFT code. That relaxed the cell's atoms again at its volume, to 0.003 eV/Å, and found its force constants by perturbation theory, at 300 eV and Γ. They were interpolated to 4×4×4 wavevectors. The long-ranged forces of the Born charges are left out in this cell, where the filled and empty levels at that k-point, which may be a defect's, lie within 0.5 eV, and the levels there are smeared by 0.05 eV. A mode's diffusivity sums its couplings to the others by the heat flux, and we gave that sum's delta function a Gaussian's standard deviation of 0.57 meV, which is four spacings of the lower half of the modes. The modes have Bose–Einstein statistics, and the structure is frozen at every temperature. Anharmonicity, the long free paths of sound waves, any electrons' heat and a film's interfaces are left out.", "known_error": "It usually reads low, and it failed its check on changes. For about 35 chalcogenide glasses and films at room temperature, it gave a median of about 0.75 of the measured value, and 0.6 to 1.15 for eight in ten. Most bulk selenides read about 0.7, as did Ge₂Sb₂Te₅, the best-measured film, while one laboratory's films and two Te-rich glasses mostly read high. It followed the changes among bulk Ge–Ga–Se glasses, but among like tellurides it did worse than assuming none. Other temperatures are unchecked, and many such glasses soften or crystallise below 600 K.", "at_300_k_w_per_m_k": 0.21, "along_x_y_and_z_at_300_k_w_per_m_k": [0.192, 0.198, 0.24], "by_temperature_w_per_m_k": {"100 K": 0.18, "150 K": 0.197, "200 K": 0.204, "250 K": 0.208, "300 K": 0.21, "400 K": 0.213, "500 K": 0.214, "600 K": 0.215}}, "run_times": ["r²SCAN+rVV10 relaxation, perturbation theory and Allen–Feldman sums in our DFT code (100 atoms): 618 s on 16 vCPUs (AMD EPYC)."]}